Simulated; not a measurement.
{"formula": "MgZr3N4", "space_group": "I4/mmm", "property": "plasma frequency and Fermi velocity", "method": {"name": "r²SCAN", "program": "The DFT code and BoltzTraP2 26.3.1", "known_error": "In our tests on 28 metals, its plasma frequencies missed the measured ones by 13% in the median and were mostly too high, most of all in the magnets Fe and FeSn, at 1.7 and 2.6 times the measured."}, "notes": ["BoltzTraP2 interpolated the bands from 520 irreducible k-points. The sums over the Fermi surface are at 300 K, without spin–orbit coupling. The plasma frequency is Drude's, unscreened. All electrons are taken to have one mean free path λ, which isn't calculated. Correlations that make electrons heavier are left out."], "caution": "The crystal's structure or ground state is in some doubt; see the notes after the results.", "structure": {"cell": {"a": 4.53, "c": 9.102}, "sites": [["Mg", "2a", 0, 0, 0], ["Zr", "2b", 0, 0, 0.5], ["Zr", "4d", 0, 0.5, 0.25], ["N", "4c", 0, 0.5, 0], ["N", "4e", 0, 0, 0.2465]], "relaxed_in": "r²SCAN", "starting_structure": "a calculated one from the Alexandria database"}, "values": {"plasma_frequency_eV": 5.82, "rms_fermi_velocity_1e5_m_per_s": 8.28, "resistivity_times_mean_free_path_1e-16_ohm_m2": 12.5, "lowest_plasma_frequency_eV": 4.13, "highest_plasma_frequency_eV": 6.5, "resistivity_times_mean_free_path_along_best_axis_1e-16_ohm_m2": 10.4, "resistivity_times_mean_free_path_along_worst_axis_1e-16_ohm_m2": 21.5}, "ground_state": {"method": "r²SCAN", "program": "dft", "energy_above_hull_meV_per_atom": 14, "magnetic_order": "none"}, "notes_on_the_results": {"notes": ["The plasma frequency is 6.50 eV in the ab plane and 4.13 along c, with a root mean square of 5.82. On their own k-mesh, these sums have 0.22 states per eV and atom at the Fermi level.", "The resistivity times λ is 10.4 × 10⁻¹⁶ Ω m² in the ab plane and 21.5 along c, with a harmonic mean of 12.5.", "The remaining notes are on the crystal's structure and ground state.", "The crystal lies 14 meV per atom above another structure of this formula, one from our own calculations in space group Pm-3m."]}, "run_times": {"this_property": ["r²SCAN single point with band energies, 2 runs (8 atoms, 432 k-points): 8 s (bands at 84 k-points) and 11 s (bands at 183 k-points) on 4 vCPUs (AMD EPYC).", "r²SCAN single point with band energies, 3 runs (8 atoms, 432 k-points): from 7 s to 8 s (both of those: bands at 320 k-points) on 16 vCPUs (AMD EPYC), summing to 23 s.", "BoltzTraP2, band interpolation and Boltzmann transport, 3 runs (8 atoms, 4 bands): from 9 s (84 irreducible k-points) to 11 s (520 irreducible k-points) on 4 vCPUs (AMD EPYC), summing to 29 s.", "Together these used 9.3 vCPU-minutes."]}}